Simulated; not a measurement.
{"formula": "NaAgCdSe2", "space_group": "P3m1", "property": "band gap", "method": {"name": "HSE06, without phonons or spin–orbit coupling, but for the values that name the coupling", "program": "dft", "known_error": "In our tests on 80 compounds of Cu or Ag, HSE06 missed the measured gap by 0.35 eV on average, and was usually too narrow."}, "notes": ["The change that spin–orbit coupling makes to the gap is from HSE06 made self-consistent with it."], "structure": {"cell": {"a": 4.348, "c": 7.191}, "sites": [["Na", "1a", 0, 0, 0], ["Ag", "1b", "1/3", "2/3", 0.335], ["Cd", "1c", "2/3", "1/3", 0.5892], ["Se", "1b", "1/3", "2/3", 0.7402], ["Se", "1c", "2/3", "1/3", 0.2157]], "relaxed_in": "r²SCAN+rVV10", "starting_structure": "a calculated one, made by putting other elements into a structure from the Materials Project or the Crystallography Open Database and relaxing it with the learned potential PET-OMat"}, "values": {"band_gap_eV": 0.78, "gap_type": "direct", "valence_top_at": "Γ", "conduction_bottom_at": "Γ", "least_direct_gap_eV": 0.78, "band_gap_with_spin_orbit_eV": 0.7, "least_direct_gap_with_spin_orbit_eV": 0.7}, "ground_state": {"method": "r²SCAN+rVV10", "program": "dft", "energy_above_hull_meV_per_atom": 13, "band_gap_eV": 0.26, "magnetic_order": "none"}, "run_times": {"this_property": ["HSE06 single point, 2 runs (5 atoms, 144 k-points): 19 to 26 s each on 16 vCPUs (Intel Xeon).", "HSE06 single point with band energies (5 atoms, 144 k-points, bands at 4 k-points): 56 s on 16 vCPUs (Intel Xeon).", "r²SCAN+SOC single point with band energies (5 atoms, 144 k-points, with a search for the band edges over many further k-points): 11 s on 16 vCPUs (Intel Xeon).", "HSE06+SOC single point (5 atoms, 144 k-points): 2.6 min on 16 vCPUs (Intel Xeon).", "HSE06+SOC single point with band energies (5 atoms, 144 k-points, bands at 4 k-points): 5.6 min on 16 vCPUs (Intel Xeon).", "r²SCAN single point, 2 runs (5 atoms): 8 s (108 k-points) and 18 s (450 k-points) on 4 vCPUs (Intel Xeon).", "r²SCAN single point with band energies, 2 runs (5 atoms, 240 k-points): 9 s (bands at 3 k-points) and 22 s (bands at 139 k-points) on 4 vCPUs (Intel Xeon).", "Together these used 2.7 vCPU-hours."]}}